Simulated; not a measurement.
{"formula": "LiH2At", "space_group": "Cmcm", "property": "refractive index and optical absorption", "method": {"name": "r²SCAN+rVV10 by independent particles, moved to HSE06's gap, without excitons, local fields, phonons or spin–orbit coupling", "program": "dft", "known_error": "In our tests on 54 crystals with direct gaps over 1.2 eV, it missed the refractive index measured below the gap by 3% on average, while Abbe numbers were about a quarter too high, and absorption near the edge was often only half the measured."}, "notes": ["Local fields would lower the index and the absorption most for light polarised perpendicular to its layers. In our tests on four layered semiconductors, that index less the one within the layers was 0.2 to 0.6 too high, so a large birefringence may be half the real one, and a small one many times too small or of the wrong sign. If p, d or f levels of At form a band edge, spin–orbit coupling mixes them, which can shrink the spread between polarisations.", "The onsets rest on HSE06's gap, which is too narrow in such halides, and leave out excitons, which lower a real edge and so take back part of that error. In our tests on five, that gap lay from 1.5 eV under the measured edge of absorption to 0.3 above it.", "Coordinates of k are in the reciprocal axes of the conventional cell.", "The remaining notes are on the crystal's structure and ground state.", "Nearly all the compounds of At from which the hull is built are copies of like elements' compounds, so a missing competing phase is likelier than usual.", "Spin–orbit coupling, left out unless a result names it, is strong in At. In our r²SCAN tests it raised four astatides' formation energies by 0.2 eV per At atom, lowered KAtF₄'s by as much, and narrowed the astatides' gaps by up to 0.9 eV.", "The gap in r²SCAN+rVV10 is typically 20 to 30% too narrow, by our tests.", "With spin–orbit coupling a gap in r²SCAN+rVV10 is usually too narrow, so it needn't be nearer the real one than the gap without."], "caution": "Some of these results are doubtful; see the notes after them.", "values": {"refractive_index_at_long_wavelengths": 1.84, "electronic_permittivity": 3.38, "refractive_index_at_589_nm": 1.89, "refractive_index_at_589_nm_by_polarisation": {"along a": 1.9, "along b": 1.86, "along c": 1.92}, "birefringence_at_long_wavelengths": 0.057, "birefringence_at_589_nm": 0.06, "abbe_number": 24, "onset_of_direct_absorption_at_1_per_μm_eV": 5.35, "onset_above_band_gap_eV": 0.22, "onset_of_direct_absorption_at_10_per_μm_eV": 5.48, "direct_absorption_at_589_nm_per_μm": 0, "efficiency_of_an_ideal_solar_cell_0.5_μm_thick_by_direct_absorption_percent": 0.0}, "structure": {"cell": {"a": 4.82, "b": 14.055, "c": 4.976}, "sites": [["Li", "4c", 0, 0.245, 0.25], ["H", "8f", 0, 0.4396, 0.6751], ["At", "4c", 0, 0.8579, 0.25]], "relaxed_in": "r²SCAN+rVV10", "starting_structure": "a guess, made by putting other elements into another crystal's structure, with its cell estimated from like compounds, by learned potentials and a fit to DFT's volumes"}, "ground_state": {"method": "r²SCAN+rVV10", "program": "dft", "energy_above_hull_meV_per_atom": 18, "magnetic_order": "none"}, "notes_on_the_results": {"notes": ["Every transition is moved up by 0.37 eV, which makes the least direct gap 5.33 eV, as in HSE06. The band gap in HSE06 is 5.13 eV, and without phonons nothing is absorbed between the two.", "The transition across r²SCAN+rVV10's least direct gap, at a point near k = (0.28, 0, 0), is allowed: its Kane energy 2|p|²/m is 3.01 eV, as a mean over polarisations (0.00 along a, 9.0 along b and 0.00 along c).", "Some polarisation reaches 1 per μm at 5.33 eV, and at 5.43 eV all of them do, a spread of 0.10 eV. By axis, it is first reached at 5.42 eV along a, 5.33 eV along b and 5.43 eV along c.", "Up to 12 eV, the mean ε₂, smoothed by 0.1 eV, has peaks of 7.1 at 6.2 eV, 6.1 at 7.1 eV, 8.7 at 8.0 eV and 2.3 at 10.9 eV.", "Spin–orbit coupling, which is left out, narrows the least direct gap by 0.74 eV, and may move the onsets by as much."]}, "run_times": {"this_property": ["HSE06 single point with band energies (8 atoms, 36 k-points, bands at 8 k-points): 12 s on 16 vCPUs (Intel Xeon).", "r²SCAN+rVV10 single point with independent-particle optics, 2 runs (8 atoms, 120 k-points): 30 s (1 k-point for the optics, 20 empty bands) and 3.6 min (33 empty bands, k·p interpolation between the k-points) on 4 vCPUs (Intel Xeon).", "Together these used 20 vCPU-minutes."]}}